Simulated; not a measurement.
{"material": "amorphous Zr₀.₈Ti₀.₂O₁.₄₅N₀.₃₆ on 4H-SiC", "family": "amorphous insulators on GaN and silicon carbide", "design": {"channel": "4H-SiC", "host": "Zr", "guest": "Ti", "share": 0.2, "nitrogen": 0.2}, "what": "one periodic stack of amorphous Zr₀.₈Ti₀.₂O₁.₄₅N₀.₃₆ and 4H-SiC(0001), with two interfaces", "formula": "Ti7Zr28C120H24N16O58Si120", "method": "Quenched from the melt with the learned potential PET-MAD, and partly relaxed in r²SCAN with the channel's inner planes held. The barriers use this stack's line-up, HSE06 edges for the channel, and dielectric-dependent PBE0 edges for the vibrating glass. The channel is two mirrored halves, whose backs are capped with hydrogen and face each other across a gap.", "check_against_measurements": {"summary": "Barriers for holes were compared with 18 photoemission values from three groups, mostly of simple oxides on GaN. A change of insulator within one group's values was 0.63 eV off, against 1.03 eV for predicting no change, but among the metal oxides alone it was hardly better than predicting no change. Barriers for electrons failed the same check (1.6 eV off, no better than no change), and oxynitrides, the interface's own dipole and the other properties are unchecked.", "properties": {"barrier for holes": {"bar": "missed, with an error in a change of 0.63 eV, where 0.5 was allowed and predicting no change gives 1.03", "least_change_taken_as_resolved": "0.65 eV"}}, "failed": {"barrier for electrons": "an error in a change of 1.63 eV, against a bar of 0.50 and 1.60 for predicting no change"}}, "known_limit": "Against 12 measured cases on GaN and SiC, ten of this method's conduction edges were within about 0.8 eV, as often high as low. MgO's was about 3 eV too low, and that of an oxide of Al and Ti 1.5 eV too high. So a change in the barrier for electrons between insulators was no better than predicting none.", "caveats": ["By our own rule, a cell is partly crystallised if its cations' strongest Bragg peak is over half a perfect crystal's. Glassy ones have 0.15 to 0.4 of it, and some lie between.", "The hybrid's gaps of these glasses can miss those of real films by about 2 eV either way. Silica's is 9.9 eV against a measured 8.9 (Afanas'ev and Stesmans, 2000), and MgO's barriers on GaN are 2.3 eV for holes and 0.1 for electrons, against a measured 1.2 and 2.8 (Supardan and colleagues, 2019)."], "quench_ps": 13.8, "partly_crystallised": false, "strongest_bragg_peak_of_the_cations": 0.27, "barriers_ev": {"electrons": -0.478, "holes": 1.468}, "r2scan_gap_at_one_k_point_ev": 1.724, "largest_force_left_ev_angstrom": 0.112, "structure_from_learned_potential": {"lattice_angstrom": [[9.228, 5.328, 0.0], [-9.228, 5.328, 0.0], [0.0, 0.0, 43.916]], "sites_fractional": [["Si", 0.9994, 0.5029, 0.624], ["Si", 0.1651, 0.8362, 0.6259], ["Si", 0.0004, 0.0031, 0.6241], ["Si", 0.1637, 0.3337, 0.6246], ["Si", 0.3296, 0.6688, 0.6253], ["Si", 0.3307, 0.1678, 0.6245], ["Si", 0.498, 0.5052, 0.6236], ["Si", 0.6646, 0.8369, 0.6244], ["Si", 0.4985, 0.0021, 0.6238], ["Si", 0.665, 0.3364, 0.6237], ["Si", 0.8327, 0.6691, 0.6235], ["Si", 0.8318, 0.1702, 0.6254], ["C", 0.1645, 0.6692, 0.6102], ["C", 0.3319, 0.0013, 0.6102], ["C", 0.1657, 0.1689, 0.6096], ["C", 0.3301, 0.5016, 0.6103], ["C", 0.4982, 0.8346, 0.6102], ["C", 0.4988, 0.3369, 0.6101], ["C", 0.6657, 0.6706, 0.6099], ["C", 0.8318, 0.0029, 0.6104], ["C", 0.6659, 0.1697, 0.6101], ["C", 0.8323, 0.5017, 0.6099], ["C", 0.9995, 0.8358, 0.6099], ["C", 0.998, 0.3353, 0.6103], ["Si", 0.1663, 0.6671, 0.5672], ["Si", 0.3327, 0.9997, 0.5671], ["Si", 0.1665, 0.167, 0.5668], ["Si", 0.3324, 0.5001, 0.567], ["Si", 0.4995, 0.8334, 0.567], ["Si", 0.4997, 0.3337, 0.5669], ["Si", 0.6665, 0.6676, 0.5667], ["Si", 0.8329, 0.0005, 0.5671], ["Si", 0.6667, 0.1671, 0.5669], ["Si", 0.8333, 0.5003, 0.5667], ["Si", 0.0004, 0.834, 0.567], ["Si", 0.9996, 0.3334, 0.567], ["C", 0.1667, 0.5, 0.5525], ["C", 0.3333, 0.8333, 0.5525], ["C", 0.1667, 1.0, 0.5525], ["C", 0.3333, 0.3333, 0.5525], ["C", 0.5, 0.6667, 0.5525], ["C", 0.5, 0.1667, 0.5525], ["C", 0.6667, 0.5, 0.5525], ["C", 0.8333, 0.8333, 0.5525], ["C", 0.6667, 1.0, 0.5525], ["C", 0.8333, 0.3333, 0.5525], ["C", 0.0, 0.6667, 0.5525], ["C", 0.0, 0.1667, 0.5525], ["Si", 0.1667, 0.5, 0.5093], ["Si", 0.3333, 0.8333, 0.5093], ["Si", 0.1667, 1.0, 0.5093], ["Si", 0.3333, 0.3333, 0.5093], ["Si", 0.5, 0.6667, 0.5093], ["Si", 0.5, 0.1667, 0.5093], ["Si", 0.6667, 0.5, 0.5093], ["Si", 0.8333, 0.8333, 0.5093], ["Si", 0.6667, 1.0, 0.5093], ["Si", 0.8333, 0.3333, 0.5093], ["Si", 0.0, 0.6667, 0.5093], ["Si", 0.0, 0.1667, 0.5093], ["C", 0.1667, 0.6667, 0.495], ["C", 0.3333, 0.0, 0.495], ["C", 0.1667, 0.1667, 0.495], ["C", 0.3333, 0.5, 0.495], ["C", 0.5, 0.8333, 0.495], ["C", 0.5, 0.3333, 0.495], ["C", 0.6667, 0.6667, 0.495], ["C", 0.8333, 0.0, 0.495], ["C", 0.6667, 0.1667, 0.495], ["C", 0.8333, 0.5, 0.495], ["C", 0.0, 0.8333, 0.495], ["C", 0.0, 0.3333, 0.495], ["Si", 0.1667, 0.6667, 0.452], ["Si", 0.3333, 0.0, 0.452], ["Si", 0.1667, 0.1667, 0.452], ["Si", 0.3333, 0.5, 0.452], ["Si", 0.5, 0.8333, 0.452], ["Si", 0.5, 0.3333, 0.452], ["Si", 0.6667, 0.6667, 0.452], ["Si", 0.8333, 0.0, 0.452], ["Si", 0.6667, 0.1667, 0.452], ["Si", 0.8333, 0.5, 0.452], ["Si", 0.0, 0.8333, 0.452], ["Si", 0.0, 0.3333, 0.452], ["C", 1.0, 0.5, 0.4378], ["C", 0.1667, 0.8333, 0.4378], ["C", 0.0, 0.0, 0.4378], ["C", 0.1667, 0.3333, 0.4378], ["C", 0.3333, 0.6667, 0.4378], ["C", 0.3333, 0.1667, 0.4378], ["C", 0.5, 0.5, 0.4378], ["C", 0.6667, 0.8333, 0.4378], ["C", 0.5, 1.0, 0.4378], ["C", 0.6667, 0.3333, 0.4378], ["C", 0.8333, 0.6667, 0.4378], ["C", 0.8333, 0.1667, 0.4378], ["Si", 1.0, 0.5, 0.3947], ["Si", 0.1667, 0.8333, 0.3947], ["Si", 0.0, 0.0, 0.3947], ["Si", 0.1667, 0.3333, 0.3947], ["Si", 0.3333, 0.6667, 0.3947], ["Si", 0.3333, 0.1667, 0.3947], ["Si", 0.5, 0.5, 0.3947], ["Si", 0.6667, 0.8333, 0.3947], ["Si", 0.5, 1.0, 0.3947], ["Si", 0.6667, 0.3333, 0.3947], ["Si", 0.8333, 0.6667, 0.3947], ["Si", 0.8333, 0.1667, 0.3947], ["C", 0.1667, 0.6667, 0.3803], ["C", 0.3333, 0.0, 0.3803], ["C", 0.1667, 0.1667, 0.3803], ["C", 0.3333, 0.5, 0.3803], ["C", 0.5, 0.8333, 0.3803], ["C", 0.5, 0.3333, 0.3803], ["C", 0.6667, 0.6667, 0.3803], ["C", 0.8333, 0.0, 0.3803], ["C", 0.6667, 0.1667, 0.3803], ["C", 0.8333, 0.5, 0.3803], ["C", 0.0, 0.8333, 0.3803], ["C", 0.0, 0.3333, 0.3803], ["H", 0.1667, 0.6667, 0.356], ["H", 0.3333, 0.0, 0.356], ["H", 0.1667, 0.1667, 0.356], ["H", 0.3333, 0.5, 0.356], ["H", 0.5, 0.8333, 0.356], ["H", 0.5, 0.3333, 0.356], ["H", 0.6667, 0.6667, 0.356], ["H", 0.8333, 0.0, 0.356], ["H", 0.6667, 0.1667, 0.356], ["H", 0.8333, 0.5, 0.356], ["H", 0.0, 0.8333, 0.356], ["H", 0.0, 0.3333, 0.356], ["Si", 0.997, 0.4997, 0.0002], ["Si", 0.1646, 0.8323, 0.001], ["Si", 0.998, 0.0029, 0.9991], ["Si", 0.1705, 0.335, 0.9984], ["Si", 0.3319, 0.6643, 0.0005], ["Si", 0.3327, 0.1635, 0.0008], ["Si", 0.5022, 0.5027, 0.9979], ["Si", 0.6677, 0.8329, 0.9981], ["Si", 0.4982, 0.9963, 0.0002], ["Si", 0.6633, 0.3308, 0.0006], ["Si", 0.8367, 0.6719, 0.0019], ["Si", 0.8304, 0.1655, 0.9989], ["C", 0.1647, 0.6641, 0.0147], ["C", 0.333, 0.998, 0.015], ["C", 0.1657, 0.1675, 0.0138], ["C", 0.3342, 0.4991, 0.0138], ["C", 0.5008, 0.8304, 0.0139], ["C", 0.4985, 0.3343, 0.0137], ["C", 0.6671, 0.668, 0.0138], ["C", 0.8311, 0.0001, 0.0134], ["C", 0.6657, 0.165, 0.0143], ["C", 0.8317, 0.5004, 0.0146], ["C", 0.0012, 0.8386, 0.015], ["C", 0.0002, 0.3327, 0.0124], ["Si", 0.1663, 0.6661, 0.0575], ["Si", 0.3334, 0.9997, 0.0575], ["Si", 0.1662, 0.1669, 0.057], ["Si", 0.3335, 0.4995, 0.057], ["Si", 0.5005, 0.8327, 0.057], ["Si", 0.4997, 0.3339, 0.057], ["Si", 0.6662, 0.667, 0.057], ["Si", 0.8326, 0.9998, 0.0568], ["Si", 0.6665, 0.1661, 0.0572], ["Si", 0.8332, 0.5001, 0.0575], ["Si", 0.0004, 0.835, 0.0576], ["Si", 0.0003, 0.3331, 0.0567], ["C", 0.1667, 0.5, 0.0715], ["C", 0.3333, 0.8333, 0.0715], ["C", 0.1667, 1.0, 0.0715], ["C", 0.3333, 0.3333, 0.0715], ["C", 0.5, 0.6667, 0.0715], ["C", 0.5, 0.1667, 0.0715], ["C", 0.6667, 0.5, 0.0715], ["C", 0.8333, 0.8333, 0.0715], ["C", 0.6667, 1.0, 0.0715], ["C", 0.8333, 0.3333, 0.0715], ["C", 0.0, 0.6667, 0.0715], ["C", 0.0, 0.1667, 0.0715], ["Si", 0.1667, 0.5, 0.1147], ["Si", 0.3333, 0.8333, 0.1147], ["Si", 0.1667, 1.0, 0.1147], ["Si", 0.3333, 0.3333, 0.1147], ["Si", 0.5, 0.6667, 0.1147], ["Si", 0.5, 0.1667, 0.1147], ["Si", 0.6667, 0.5, 0.1147], ["Si", 0.8333, 0.8333, 0.1147], ["Si", 0.6667, 1.0, 0.1147], ["Si", 0.8333, 0.3333, 0.1147], ["Si", 0.0, 0.6667, 0.1147], ["Si", 0.0, 0.1667, 0.1147], ["C", 0.1667, 0.6667, 0.129], ["C", 0.3333, 0.0, 0.129], ["C", 0.1667, 0.1667, 0.129], ["C", 0.3333, 0.5, 0.129], ["C", 0.5, 0.8333, 0.129], ["C", 0.5, 0.3333, 0.129], ["C", 0.6667, 0.6667, 0.129], ["C", 0.8333, 0.0, 0.129], ["C", 0.6667, 0.1667, 0.129], ["C", 0.8333, 0.5, 0.129], ["C", 0.0, 0.8333, 0.129], ["C", 0.0, 0.3333, 0.129], ["Si", 0.1667, 0.6667, 0.172], ["Si", 0.3333, 0.0, 0.172], ["Si", 0.1667, 0.1667, 0.172], ["Si", 0.3333, 0.5, 0.172], ["Si", 0.5, 0.8333, 0.172], ["Si", 0.5, 0.3333, 0.172], ["Si", 0.6667, 0.6667, 0.172], ["Si", 0.8333, 0.0, 0.172], ["Si", 0.6667, 0.1667, 0.172], ["Si", 0.8333, 0.5, 0.172], ["Si", 0.0, 0.8333, 0.172], ["Si", 0.0, 0.3333, 0.172], ["C", 1.0, 0.5, 0.1862], ["C", 0.1667, 0.8333, 0.1862], ["C", 0.0, 0.0, 0.1862], ["C", 0.1667, 0.3333, 0.1862], ["C", 0.3333, 0.6667, 0.1862], ["C", 0.3333, 0.1667, 0.1862], ["C", 0.5, 0.5, 0.1862], ["C", 0.6667, 0.8333, 0.1862], ["C", 0.5, 1.0, 0.1862], ["C", 0.6667, 0.3333, 0.1862], ["C", 0.8333, 0.6667, 0.1862], ["C", 0.8333, 0.1667, 0.1862], ["Si", 1.0, 0.5, 0.2293], ["Si", 0.1667, 0.8333, 0.2293], ["Si", 0.0, 0.0, 0.2293], ["Si", 0.1667, 0.3333, 0.2293], ["Si", 0.3333, 0.6667, 0.2293], ["Si", 0.3333, 0.1667, 0.2293], ["Si", 0.5, 0.5, 0.2293], ["Si", 0.6667, 0.8333, 0.2293], ["Si", 0.5, 1.0, 0.2293], ["Si", 0.6667, 0.3333, 0.2293], ["Si", 0.8333, 0.6667, 0.2293], ["Si", 0.8333, 0.1667, 0.2293], ["C", 0.1667, 0.6667, 0.2437], ["C", 0.3333, 0.0, 0.2437], ["C", 0.1667, 0.1667, 0.2437], ["C", 0.3333, 0.5, 0.2437], ["C", 0.5, 0.8333, 0.2437], ["C", 0.5, 0.3333, 0.2437], ["C", 0.6667, 0.6667, 0.2437], ["C", 0.8333, 0.0, 0.2437], ["C", 0.6667, 0.1667, 0.2437], ["C", 0.8333, 0.5, 0.2437], ["C", 0.0, 0.8333, 0.2437], ["C", 0.0, 0.3333, 0.2437], ["H", 0.1667, 0.6667, 0.2681], ["H", 0.3333, 0.0, 0.2681], ["H", 0.1667, 0.1667, 0.2681], ["H", 0.3333, 0.5, 0.2681], ["H", 0.5, 0.8333, 0.2681], ["H", 0.5, 0.3333, 0.2681], ["H", 0.6667, 0.6667, 0.2681], ["H", 0.8333, 0.0, 0.2681], ["H", 0.6667, 0.1667, 0.2681], ["H", 0.8333, 0.5, 0.2681], ["H", 0.0, 0.8333, 0.2681], ["H", 0.0, 0.3333, 0.2681], ["O", 0.9793, 0.4961, 0.962], ["O", 0.4078, 0.1694, 0.7196], ["O", 0.684, 0.839, 0.9599], ["O", 0.7921, 0.5182, 0.9189], ["O", 0.0706, 0.4735, 0.8463], ["O", 0.2024, 0.4352, 0.8911], ["O", 0.3256, 0.6572, 0.9629], ["Zr", 0.968, 0.8031, 0.8031], ["Ti", 0.6733, 0.7529, 0.8684], ["O", 0.6668, 0.3451, 0.662], ["Zr", 0.9662, 0.2772, 0.8764], ["Zr", 0.0638, 0.2808, 0.8098], ["Zr", 0.2254, 0.6299, 0.8131], ["O", 0.9942, 0.019, 0.9614], ["O", 0.2565, 0.8546, 0.7231], ["N", 0.1231, 0.7196, 0.9062], ["O", 0.3976, 0.437, 0.7165], ["O", 0.8415, 0.6058, 0.7776], ["O", 0.1462, 0.3193, 0.6621], ["O", 0.5264, 0.852, 0.7154], ["O", 0.1411, 0.9385, 0.8362], ["Zr", 0.4228, 0.8895, 0.7516], ["O", 0.9864, 0.1185, 0.9042], ["Zr", 0.6779, 0.5911, 0.7517], ["O", 0.7708, 0.1681, 0.9028], ["O", 0.3542, 0.6927, 0.9063], ["N", 0.6711, 0.1604, 0.7161], ["Zr", 0.8043, 0.3333, 0.9325], ["Zr", 0.575, 0.2445, 0.7501], ["O", 0.6555, 0.987, 0.7733], ["Zr", 0.4519, 0.6427, 0.6958], ["N", 0.3957, 0.7573, 0.7863], ["O", 0.2669, 0.3176, 0.7782], ["O", 0.825, 0.1656, 0.9606], ["N", 0.1075, 0.1927, 0.8505], ["O", 0.9939, 0.5031, 0.6623], ["N", 0.5126, 0.5226, 0.9586], ["Zr", 0.348, 0.5138, 0.9314], ["Zr", 0.8218, 0.149, 0.7475], ["Zr", 0.9517, 0.5057, 0.7655], ["Zr", 0.0262, 0.9782, 0.8709], ["N", 0.1652, 0.8381, 0.6649], ["N", 0.0, 0.0091, 0.6636], ["O", 0.7953, 0.8099, 0.7769], ["N", 0.9797, 0.1444, 0.7742], ["O", 0.3344, 0.3178, 0.9093], ["O", 0.8642, 0.2124, 0.8332], ["O", 0.8574, 0.8202, 0.8433], ["Zr", 0.8294, 0.3637, 0.6931], ["O", 0.4979, 0.5122, 0.6614], ["O", 0.6413, 0.888, 0.8901], ["Zr", 0.7916, 0.999, 0.9268], ["O", 0.6646, 0.3208, 0.9639], ["O", 0.5556, 0.5958, 0.8943], ["O", 0.9934, 0.8629, 0.7195], ["Zr", 0.6086, 0.7956, 0.7973], ["O", 0.1649, 0.0082, 0.9022], ["Ti", 0.4273, 0.4355, 0.7989], ["Zr", 0.3274, 0.8385, 0.935], ["O", 0.6646, 0.8412, 0.663], ["O", 0.8284, 0.6712, 0.6607], ["O", 0.9727, 0.5473, 0.7208], ["O", 0.8427, 0.0078, 0.716], ["Zr", 0.3065, 0.3522, 0.8648], ["N", 0.4549, 0.0724, 0.7796], ["O", 0.294, 0.4676, 0.8256], ["Zr", 0.4797, 0.9196, 0.8689], ["O", 0.8518, 0.6897, 0.9645], ["N", 0.1509, 0.81, 0.9627], ["N", 0.7823, 0.2956, 0.7745], ["N", 0.3322, 0.171, 0.6632], ["O", 0.9784, 0.4345, 0.9031], ["Zr", 0.2121, 0.0074, 0.6959], ["O", 0.2923, 0.7469, 0.8523], ["O", 0.5122, 0.5996, 0.7729], ["N", 0.3236, 0.666, 0.6641], ["Ti", 0.0085, 0.1672, 0.6854], ["N", 0.4978, 0.0865, 0.841], ["Zr", 0.3402, 0.0857, 0.8166], ["O", 0.6329, 0.9296, 0.8329], ["Ti", 0.6488, 0.0156, 0.6873], ["O", 0.0787, 0.6832, 0.7979], ["O", 0.4309, 0.9904, 0.9041], ["O", 0.6626, 0.6891, 0.7143], ["Ti", 0.0124, 0.0161, 0.7471], ["O", 0.9871, 0.3107, 0.7189], ["Zr", 0.6945, 0.628, 0.9313], ["Zr", 0.1995, 0.3724, 0.7379], ["O", 0.1063, 0.9678, 0.7778], ["O", 0.6791, 0.4302, 0.7203], ["Zr", 0.4835, 0.3375, 0.6879], ["O", 0.4878, 0.9775, 0.9637], ["N", 0.8287, 0.1739, 0.6655], ["O", 0.3216, 0.1493, 0.9639], ["O", 0.5748, 0.6516, 0.8334], ["Ti", 0.0038, 0.6668, 0.9391], ["Zr", 0.182, 0.145, 0.9346], ["Zr", 0.1675, 0.6781, 0.6914], ["O", 0.1893, 0.3412, 0.96], ["Ti", 0.1681, 0.6023, 0.8838], ["O", 0.2671, 0.5834, 0.7223], ["Zr", 0.6592, 0.1169, 0.8111], ["Zr", 0.8392, 0.8226, 0.6883], ["N", 0.137, 0.1594, 0.7196], ["O", 0.1111, 0.4567, 0.7793], ["O", 0.5566, 0.3935, 0.7767], ["O", 0.829, 0.8239, 0.9033], ["O", 0.5146, 0.0076, 0.6613], ["O", 0.4088, 0.298, 0.8305]]}, "structure_after_r2scan": {"lattice_angstrom": [[9.228, 5.328, 0.0], [-9.228, 5.328, 0.0], [0.0, 0.0, 43.916]], "sites_fractional": [["Si", 0.0002, 0.501, 0.6236], ["Si", 0.1661, 0.8342, 0.6256], ["Si", 0.0012, 0.0013, 0.6238], ["Si", 0.1648, 0.332, 0.6241], ["Si", 0.3311, 0.667, 0.6251], ["Si", 0.3319, 0.1662, 0.6243], ["Si", 0.4989, 0.503, 0.6234], ["Si", 0.6654, 0.8346, 0.6241], ["Si", 0.5, 0.0006, 0.6236], ["Si", 0.6665, 0.3348, 0.6234], ["Si", 0.8334, 0.6675, 0.6232], ["Si", 0.833, 0.1685, 0.6252], ["C", 0.1656, 0.6675, 0.6101], ["C", 0.3333, 0.0, 0.6101], ["C", 0.1667, 0.1674, 0.6094], ["C", 0.3314, 0.4999, 0.6102], ["C", 0.4991, 0.8332, 0.61], ["C", 0.5, 0.3354, 0.6101], ["C", 0.6661, 0.6684, 0.6097], ["C", 0.8326, 0.0013, 0.6103], ["C", 0.6668, 0.1684, 0.61], ["C", 0.8333, 0.5005, 0.6097], ["C", 0.0003, 0.8342, 0.6098], ["C", 0.9992, 0.3341, 0.61], ["Si", 0.1665, 0.6669, 0.5671], ["Si", 0.333, 0.9996, 0.5671], ["Si", 0.1666, 0.1666, 0.5667], ["Si", 0.3326, 0.4998, 0.567], ["Si", 0.4996, 0.833, 0.5669], ["Si", 0.4998, 0.3335, 0.5668], ["Si", 0.6665, 0.6673, 0.5667], ["Si", 0.8331, 0.0003, 0.567], ["Si", 0.6669, 0.1669, 0.5668], ["Si", 0.8335, 0.5001, 0.5666], ["Si", 0.0005, 0.8337, 0.5669], ["Si", 0.9997, 0.3332, 0.5669], ["C", 0.1667, 0.5, 0.5525], ["C", 0.3333, 0.8333, 0.5525], ["C", 0.1667, 1.0, 0.5525], ["C", 0.3333, 0.3333, 0.5525], ["C", 0.5, 0.6667, 0.5525], ["C", 0.5, 0.1667, 0.5525], ["C", 0.6667, 0.5, 0.5525], ["C", 0.8333, 0.8333, 0.5525], ["C", 0.6667, 1.0, 0.5525], ["C", 0.8333, 0.3333, 0.5525], ["C", 0.0, 0.6667, 0.5525], ["C", 0.0, 0.1667, 0.5525], ["Si", 0.1667, 0.5, 0.5093], ["Si", 0.3333, 0.8333, 0.5093], ["Si", 0.1667, 1.0, 0.5093], ["Si", 0.3333, 0.3333, 0.5093], ["Si", 0.5, 0.6667, 0.5093], ["Si", 0.5, 0.1667, 0.5093], ["Si", 0.6667, 0.5, 0.5093], ["Si", 0.8333, 0.8333, 0.5093], ["Si", 0.6667, 1.0, 0.5093], ["Si", 0.8333, 0.3333, 0.5093], ["Si", 0.0, 0.6667, 0.5093], ["Si", 0.0, 0.1667, 0.5093], ["C", 0.1667, 0.6667, 0.495], ["C", 0.3333, 0.0, 0.495], ["C", 0.1667, 0.1667, 0.495], ["C", 0.3333, 0.5, 0.495], ["C", 0.5, 0.8333, 0.495], ["C", 0.5, 0.3333, 0.495], ["C", 0.6667, 0.6667, 0.495], ["C", 0.8333, 0.0, 0.495], ["C", 0.6667, 0.1667, 0.495], ["C", 0.8333, 0.5, 0.495], ["C", 0.0, 0.8333, 0.495], ["C", 0.0, 0.3333, 0.495], ["Si", 0.1667, 0.6667, 0.452], ["Si", 0.3333, 0.0, 0.452], ["Si", 0.1667, 0.1667, 0.452], ["Si", 0.3333, 0.5, 0.452], ["Si", 0.5, 0.8333, 0.452], ["Si", 0.5, 0.3333, 0.452], ["Si", 0.6667, 0.6667, 0.452], ["Si", 0.8333, 0.0, 0.452], ["Si", 0.6667, 0.1667, 0.452], ["Si", 0.8333, 0.5, 0.452], ["Si", 0.0, 0.8333, 0.452], ["Si", 0.0, 0.3333, 0.452], ["C", 1.0, 0.5, 0.4378], ["C", 0.1667, 0.8333, 0.4378], ["C", 0.0, 0.0, 0.4378], ["C", 0.1667, 0.3333, 0.4378], ["C", 0.3333, 0.6667, 0.4378], ["C", 0.3333, 0.1667, 0.4378], ["C", 0.5, 0.5, 0.4378], ["C", 0.6667, 0.8333, 0.4378], ["C", 0.5, 1.0, 0.4378], ["C", 0.6667, 0.3333, 0.4378], ["C", 0.8333, 0.6667, 0.4378], ["C", 0.8333, 0.1667, 0.4378], ["Si", 1.0, 0.5, 0.3947], ["Si", 0.1667, 0.8333, 0.3947], ["Si", 0.0, 0.0, 0.3947], ["Si", 0.1667, 0.3333, 0.3947], ["Si", 0.3333, 0.6667, 0.3947], ["Si", 0.3333, 0.1667, 0.3947], ["Si", 0.5, 0.5, 0.3947], ["Si", 0.6667, 0.8333, 0.3947], ["Si", 0.5, 1.0, 0.3947], ["Si", 0.6667, 0.3333, 0.3947], ["Si", 0.8333, 0.6667, 0.3947], ["Si", 0.8333, 0.1667, 0.3947], ["C", 0.1667, 0.6667, 0.3803], ["C", 0.3333, 0.0, 0.3803], ["C", 0.1667, 0.1667, 0.3803], ["C", 0.3333, 0.5, 0.3803], ["C", 0.5, 0.8333, 0.3803], ["C", 0.5, 0.3333, 0.3803], ["C", 0.6667, 0.6667, 0.3803], ["C", 0.8333, 0.0, 0.3803], ["C", 0.6667, 0.1667, 0.3803], ["C", 0.8333, 0.5, 0.3803], ["C", 0.0, 0.8333, 0.3803], ["C", 0.0, 0.3333, 0.3803], ["H", 0.1667, 0.6667, 0.356], ["H", 0.3333, 0.0, 0.356], ["H", 0.1667, 0.1667, 0.356], ["H", 0.3333, 0.5, 0.356], ["H", 0.5, 0.8333, 0.356], ["H", 0.5, 0.3333, 0.356], ["H", 0.6667, 0.6667, 0.356], ["H", 0.8333, 0.0, 0.356], ["H", 0.6667, 0.1667, 0.356], ["H", 0.8333, 0.5, 0.356], ["H", 0.0, 0.8333, 0.356], ["H", 0.0, 0.3333, 0.356], ["Si", 0.9979, 0.4988, 0.0004], ["Si", 0.1655, 0.8315, 0.0009], ["Si", 0.9982, 0.0015, 0.9992], ["Si", 0.1708, 0.3335, 0.9985], ["Si", 0.3325, 0.6633, 0.0007], ["Si", 0.3336, 0.1625, 0.0009], ["Si", 0.5029, 0.5014, 0.9981], ["Si", 0.6681, 0.8322, 0.9984], ["Si", 0.4983, 0.9954, 0.0003], ["Si", 0.6646, 0.3299, 0.0003], ["Si", 0.837, 0.6701, 0.0018], ["Si", 0.8314, 0.1644, 0.9992], ["C", 0.1656, 0.6635, 0.0147], ["C", 0.3334, 0.9974, 0.0151], ["C", 0.1663, 0.1662, 0.0138], ["C", 0.3347, 0.4982, 0.0138], ["C", 0.5011, 0.8297, 0.014], ["C", 0.4996, 0.333, 0.0136], ["C", 0.668, 0.6671, 0.0138], ["C", 0.8319, 0.9994, 0.0136], ["C", 0.6661, 0.1641, 0.0142], ["C", 0.8324, 0.4995, 0.0145], ["C", 0.0015, 0.8372, 0.0147], ["C", 0.001, 0.3319, 0.0125], ["Si", 0.1664, 0.6659, 0.0575], ["Si", 0.3333, 0.9994, 0.0575], ["Si", 0.1663, 0.1666, 0.057], ["Si", 0.3336, 0.4993, 0.057], ["Si", 0.5006, 0.8325, 0.0571], ["Si", 0.4999, 0.3336, 0.0569], ["Si", 0.6664, 0.6667, 0.057], ["Si", 0.8327, 0.9996, 0.0569], ["Si", 0.6665, 0.1658, 0.0572], ["Si", 0.833, 0.4998, 0.0574], ["Si", 0.0005, 0.8348, 0.0575], ["Si", 0.0004, 0.333, 0.0567], ["C", 0.1667, 0.5, 0.0715], ["C", 0.3333, 0.8333, 0.0715], ["C", 0.1667, 1.0, 0.0715], ["C", 0.3333, 0.3333, 0.0715], ["C", 0.5, 0.6667, 0.0715], ["C", 0.5, 0.1667, 0.0715], ["C", 0.6667, 0.5, 0.0715], ["C", 0.8333, 0.8333, 0.0715], ["C", 0.6667, 1.0, 0.0715], ["C", 0.8333, 0.3333, 0.0715], ["C", 0.0, 0.6667, 0.0715], ["C", 0.0, 0.1667, 0.0715], ["Si", 0.1667, 0.5, 0.1147], ["Si", 0.3333, 0.8333, 0.1147], ["Si", 0.1667, 1.0, 0.1147], ["Si", 0.3333, 0.3333, 0.1147], ["Si", 0.5, 0.6667, 0.1147], ["Si", 0.5, 0.1667, 0.1147], ["Si", 0.6667, 0.5, 0.1147], ["Si", 0.8333, 0.8333, 0.1147], ["Si", 0.6667, 1.0, 0.1147], ["Si", 0.8333, 0.3333, 0.1147], ["Si", 0.0, 0.6667, 0.1147], ["Si", 0.0, 0.1667, 0.1147], ["C", 0.1667, 0.6667, 0.129], ["C", 0.3333, 0.0, 0.129], ["C", 0.1667, 0.1667, 0.129], ["C", 0.3333, 0.5, 0.129], ["C", 0.5, 0.8333, 0.129], ["C", 0.5, 0.3333, 0.129], ["C", 0.6667, 0.6667, 0.129], ["C", 0.8333, 0.0, 0.129], ["C", 0.6667, 0.1667, 0.129], ["C", 0.8333, 0.5, 0.129], ["C", 0.0, 0.8333, 0.129], ["C", 0.0, 0.3333, 0.129], ["Si", 0.1667, 0.6667, 0.172], ["Si", 0.3333, 0.0, 0.172], ["Si", 0.1667, 0.1667, 0.172], ["Si", 0.3333, 0.5, 0.172], ["Si", 0.5, 0.8333, 0.172], ["Si", 0.5, 0.3333, 0.172], ["Si", 0.6667, 0.6667, 0.172], ["Si", 0.8333, 0.0, 0.172], ["Si", 0.6667, 0.1667, 0.172], ["Si", 0.8333, 0.5, 0.172], ["Si", 0.0, 0.8333, 0.172], ["Si", 0.0, 0.3333, 0.172], ["C", 1.0, 0.5, 0.1862], ["C", 0.1667, 0.8333, 0.1862], ["C", 0.0, 0.0, 0.1862], ["C", 0.1667, 0.3333, 0.1862], ["C", 0.3333, 0.6667, 0.1862], ["C", 0.3333, 0.1667, 0.1862], ["C", 0.5, 0.5, 0.1862], ["C", 0.6667, 0.8333, 0.1862], ["C", 0.5, 1.0, 0.1862], ["C", 0.6667, 0.3333, 0.1862], ["C", 0.8333, 0.6667, 0.1862], ["C", 0.8333, 0.1667, 0.1862], ["Si", 1.0, 0.5, 0.2293], ["Si", 0.1667, 0.8333, 0.2293], ["Si", 0.0, 0.0, 0.2293], ["Si", 0.1667, 0.3333, 0.2293], ["Si", 0.3333, 0.6667, 0.2293], ["Si", 0.3333, 0.1667, 0.2293], ["Si", 0.5, 0.5, 0.2293], ["Si", 0.6667, 0.8333, 0.2293], ["Si", 0.5, 1.0, 0.2293], ["Si", 0.6667, 0.3333, 0.2293], ["Si", 0.8333, 0.6667, 0.2293], ["Si", 0.8333, 0.1667, 0.2293], ["C", 0.1667, 0.6667, 0.2437], ["C", 0.3333, 0.0, 0.2437], ["C", 0.1667, 0.1667, 0.2437], ["C", 0.3333, 0.5, 0.2437], ["C", 0.5, 0.8333, 0.2437], ["C", 0.5, 0.3333, 0.2437], ["C", 0.6667, 0.6667, 0.2437], ["C", 0.8333, 0.0, 0.2437], ["C", 0.6667, 0.1667, 0.2437], ["C", 0.8333, 0.5, 0.2437], ["C", 0.0, 0.8333, 0.2437], ["C", 0.0, 0.3333, 0.2437], ["H", 0.1667, 0.6667, 0.2681], ["H", 0.3333, 0.0, 0.2681], ["H", 0.1667, 0.1667, 0.2681], ["H", 0.3333, 0.5, 0.2681], ["H", 0.5, 0.8333, 0.2681], ["H", 0.5, 0.3333, 0.2681], ["H", 0.6667, 0.6667, 0.2681], ["H", 0.8333, 0.0, 0.2681], ["H", 0.6667, 0.1667, 0.2681], ["H", 0.8333, 0.5, 0.2681], ["H", 0.0, 0.8333, 0.2681], ["H", 0.0, 0.3333, 0.2681], ["O", 0.9826, 0.4958, 0.9621], ["O", 0.4118, 0.164, 0.719], ["O", 0.6844, 0.8385, 0.9602], ["O", 0.7995, 0.5134, 0.9184], ["O", 0.0756, 0.4676, 0.8464], ["O", 0.2074, 0.4295, 0.8906], ["O", 0.326, 0.6549, 0.963], ["Zr", 0.9732, 0.795, 0.803], ["Ti", 0.6808, 0.7447, 0.8695], ["O", 0.6697, 0.342, 0.6617], ["Zr", 0.9728, 0.2704, 0.8764], ["Zr", 0.0692, 0.2723, 0.8098], ["Zr", 0.2307, 0.6225, 0.8135], ["O", 0.9941, 0.0161, 0.9613], ["O", 0.2618, 0.8497, 0.7223], ["N", 0.1244, 0.7118, 0.9061], ["O", 0.4003, 0.4318, 0.7165], ["O", 0.8481, 0.5998, 0.7769], ["O", 0.147, 0.3152, 0.6616], ["O", 0.5304, 0.847, 0.7149], ["O", 0.1471, 0.9338, 0.836], ["Zr", 0.4274, 0.8821, 0.7513], ["O", 0.9913, 0.1095, 0.9039], ["Zr", 0.6821, 0.5855, 0.7518], ["O", 0.7782, 0.162, 0.903], ["O", 0.3563, 0.686, 0.9065], ["N", 0.6754, 0.1551, 0.7159], ["Zr", 0.8098, 0.3284, 0.9328], ["Zr", 0.5784, 0.2377, 0.7497], ["O", 0.6596, 0.9802, 0.773], ["Zr", 0.4553, 0.638, 0.6954], ["N", 0.4012, 0.7517, 0.7865], ["O", 0.2711, 0.3106, 0.778], ["O", 0.8284, 0.1639, 0.9608], ["N", 0.1148, 0.1879, 0.8504], ["O", 0.995, 0.4995, 0.6619], ["N", 0.5126, 0.5195, 0.9587], ["Zr", 0.3461, 0.5067, 0.9322], ["Zr", 0.8259, 0.1415, 0.7472], ["Zr", 0.9577, 0.4991, 0.7654], ["Zr", 0.0334, 0.971, 0.8708], ["N", 0.1674, 0.8342, 0.6647], ["N", 0.0007, 0.0058, 0.6634], ["O", 0.7999, 0.8026, 0.7776], ["N", 0.9841, 0.1372, 0.7737], ["O", 0.3352, 0.3112, 0.9099], ["O", 0.8719, 0.2076, 0.8331], ["O", 0.8654, 0.8108, 0.844], ["Zr", 0.832, 0.3596, 0.6926], ["O", 0.4987, 0.5073, 0.6613], ["O", 0.6477, 0.88, 0.8901], ["Zr", 0.798, 0.9938, 0.9275], ["O", 0.6697, 0.3233, 0.9634], ["O", 0.558, 0.5854, 0.8942], ["O", 0.9965, 0.8603, 0.7192], ["Zr", 0.614, 0.7902, 0.7978], ["O", 0.1685, 0.999, 0.9028], ["Ti", 0.4311, 0.4263, 0.7989], ["Zr", 0.331, 0.8344, 0.9353], ["O", 0.6659, 0.8364, 0.6627], ["O", 0.8301, 0.6705, 0.6604], ["O", 0.9752, 0.5408, 0.7206], ["O", 0.8448, 0.0039, 0.7149], ["Zr", 0.3147, 0.3476, 0.8652], ["N", 0.4597, 0.0664, 0.7791], ["O", 0.301, 0.4611, 0.8256], ["Zr", 0.486, 0.9116, 0.8686], ["O", 0.8512, 0.6849, 0.9643], ["N", 0.1538, 0.8098, 0.9623], ["N", 0.7875, 0.2895, 0.7739], ["N", 0.3349, 0.1673, 0.6631], ["O", 0.9847, 0.4268, 0.9035], ["Zr", 0.2183, 0.0039, 0.6955], ["O", 0.2969, 0.7411, 0.8523], ["O", 0.5179, 0.5928, 0.7739], ["N", 0.3258, 0.6616, 0.664], ["Ti", 0.0123, 0.1646, 0.6849], ["N", 0.5043, 0.0797, 0.8407], ["Zr", 0.3461, 0.0776, 0.8163], ["O", 0.6414, 0.9286, 0.8326], ["Ti", 0.6528, 0.0121, 0.6869], ["O", 0.0847, 0.6759, 0.7979], ["O", 0.4361, 0.9821, 0.9035], ["O", 0.6655, 0.6824, 0.7144], ["Ti", 0.0204, 0.0122, 0.7472], ["O", 0.9913, 0.3055, 0.7188], ["Zr", 0.6942, 0.6149, 0.9313], ["Zr", 0.2036, 0.3684, 0.7381], ["O", 0.1112, 0.9584, 0.7773], ["O", 0.6808, 0.4231, 0.7199], ["Zr", 0.487, 0.3339, 0.6876], ["O", 0.487, 0.9759, 0.9638], ["N", 0.832, 0.1704, 0.6654], ["O", 0.3237, 0.1474, 0.9641], ["O", 0.5823, 0.6507, 0.8343], ["Ti", 0.0063, 0.6656, 0.9391], ["Zr", 0.1838, 0.1373, 0.9346], ["Zr", 0.1697, 0.6733, 0.6909], ["O", 0.1892, 0.3376, 0.9602], ["Ti", 0.1717, 0.5955, 0.8839], ["O", 0.2704, 0.5789, 0.722], ["Zr", 0.6671, 0.1134, 0.8112], ["Zr", 0.8414, 0.8203, 0.6883], ["N", 0.1402, 0.1554, 0.7191], ["O", 0.1178, 0.4498, 0.7793], ["O", 0.5628, 0.3882, 0.7765], ["O", 0.8316, 0.8131, 0.9043], ["O", 0.5175, 0.0037, 0.6611], ["O", 0.4143, 0.2905, 0.8305]]}, "definitions": "The barrier for holes is the channel's valence edge less the insulator's, and that for electrons is the insulator's conduction edge less the channel's. By our own rule, the glass's valence edge passes over one filled level for every 20 anions, which in oxides usually puts it 0.2 to 0.7 eV under the highest, and with nitrogen can put it further. Its conduction edge passes over up to as many empty levels that are spread over fewer than ten atoms.", "run_times": ["r²SCAN and HSE06 on the channel's crystal (8 atoms): 8 s on 16 vCPUs (Intel Xeon).", "melt, quench and vibrations of the glass with PET-MAD, 6 runs (99 atoms): 643 to 735 s each on 4 vCPUs (Intel Xeon).", "r²SCAN relaxation of the glass in the DFT code, 6 runs (99 atoms): 232 to 720 s each on 16 vCPUs (Intel Xeon).", "levels of the glass in the DFT code, once with HSE06 and twice with dielectric-dependent PBE0, 6 runs (99 atoms): 301 to 683 s each on 16 vCPUs (Intel Xeon).", "melt and quench of the insulator on the channel with PET-MAD, 10 runs (277 atoms): 645 to 2,069 s each on 16 vCPUs (AMD EPYC, Intel Xeon).", "r²SCAN relaxation of the stack in the DFT code, 10 runs (373 atoms): 207 to 551 s each on 16 vCPUs (Intel Xeon)."]}